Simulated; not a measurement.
{"material": "amorphous Zn₃₉Sn₃₃Ge₂₈ oxide", "family": "amorphous oxide semiconductors", "design": {"base": "Sn", "second": "Ge", "second_percent": 28, "third": "Zn", "third_percent": 39, "fourth": null, "fourth_percent": 0}, "nominal_atomic_percent": {"Ge": 10.73, "O": 61.69, "Sn": 12.64, "Zn": 14.94}, "method": "One cell of this glass, which learned potentials quenched from the melt and DFT then relaxed. One cell's values scatter about the glass's. Springs kept the hot anions from pairing. So fast a quench leaves more disorder than a real glass has, and the composition may really crystallise or unmix. VASP then calculated the cells in r²SCAN+rVV10 at one k-point, without spin. A cell counts as relaxed if no force is over 0.15 eV/Å. A learned potential proposes how the ions follow a strain or a field, and directions in which it slides are pinned. That can leave one cell's modulus a fifth too high. The moduli are Voigt's averages, an upper bound. Neighbours are counted within 1.32 times the cation's usual distance to its three nearest anions, and their means are over the cations. The mean bond length averages each kind of bond's median. The formation energy is from the elements' crystals and molecules, whose runs had their own cutoff and k-meshes, with no correction. The electrons' responses are plain r²SCAN's. ε∞ is from our DFT code, by perturbation theory on a 3×3×3 mesh, with the cells as VASP had relaxed them. The ions' part of κ is VASP's, with Born charges from a finite field at one k-point. The spectrum is VASP's, of independent electrons on a 3×3×3 mesh, with the empty bands raised by HSE06's shift. Tauc's line is fitted where α is 30,000 to 200,000 per cm, and no gap is given where it ends well below the cells' lowest transitions. The index is at 633 nm, from our DFT code's ε∞, with that spectrum's dispersion.", "check_against_measurements": {"summary": "Against measurements on dense films and bulk glasses of oxides and oxynitrides, this method's mean error, and its root-mean-square error in a change, were: density 1% low and 5% (45 cases); Young's modulus 18% low and 21% (29 cases); index 1% high and 3% (34 cases); dielectric constant κ 3% low and 37% (76 cases); Tauc gap 13% low and 23% (31 cases, and 1 with no value). Over amorphous materials of all sorts, they were 1% high and 2% for 50 bond lengths, and 1% high and 13% for 53 coordination numbers. No formation energy or thermal conductivity was compared. Those cases had ε∞ from VASP's finite field at one k-point, so the index and κ with our DFT code's ε∞ haven't been compared with measurements.", "properties": {"density": {"bar": "met", "least_change_taken_as_resolved": "12%"}, "Young's modulus": {"bar": "missed, with an error in a change of 21% (23% among films), against a bar of 11% and 64% for predicting no change", "least_change_taken_as_resolved": "26%"}, "refractive index": {"bar": "missed, with an error in a change of 4.1% among films, against a bar of 3.5% and 19% for predicting no change", "least_change_taken_as_resolved": "7%"}, "dielectric constant κ": {"bar": "missed, with an error in a change of 37% (45% among films), against a bar of 15% and 90% for predicting no change", "least_change_taken_as_resolved": "57%"}, "mean bond length": {"bar": "missed, with an error in a change of 2.7% among films, against a bar of 2% and 22% for predicting no change", "least_change_taken_as_resolved": "4%"}, "mean coordination number": {"bar": "missed, with an error in a change of 13% (15% among films), against a bar of 10% and 69% for predicting no change", "least_change_taken_as_resolved": "17%"}}}, "atoms_in_the_cell": {"Ge": 11, "O": 63, "Sn": 13, "Zn": 15}, "density_g_per_cm3": 5.614, "youngs_modulus_gpa": 85.074, "mean_coordination": 4.795, "mean_bond_length_angstrom": 1.974, "formation_energy_ev_per_atom": -1.689, "static_dielectric_constant": 12.974, "refractive_index": 1.997, "bulk_modulus_gpa": 86.177, "shear_modulus_gpa": 31.852, "electronic_dielectric_constant": 3.835, "hse06_gap_between_levels_at_gamma_ev": 2.673, "failures": [], "structure_from_the_learned_potential": {"cubic_cell_side_angstrom": 10.853, "positions_angstrom": {"Ge": [[1.909, 5.796, 0.785], [5.785, 8.252, 0.213], [6.621, 6.004, 2.194], [6.908, 10.691, 1.994], [9.802, 4.163, 7.173], [5.631, 1.351, 10.327], [8.59, 4.929, 9.776], [9.941, 7.761, 7.886], [2.028, 3.281, 7.579], [1.982, 1.76, 2.286], [6.227, 7.572, 4.64]], "O": [[2.482, 8.227, 8.256], [3.413, 5.052, 0.411], [1.03, 2.553, 3.598], [1.704, 2.725, 9.312], [6.05, 4.349, 2.069], [0.096, 5.403, 4.038], [8.408, 0.209, 3.276], [1.938, 7.088, 1.977], [8.573, 2.886, 7.195], [1.195, 6.856, 10.392], [10.068, 4.666, 8.849], [10.325, 8.417, 4.664], [8.777, 5.001, 0.624], [4.485, 9.953, 7.887], [9.387, 7.548, 9.524], [0.738, 1.456, 1.13], [5.594, 3.987, 7.154], [7.854, 10.793, 6.174], [8.934, 5.139, 6.041], [8.46, 7.79, 6.891], [2.994, 8.781, 3.61], [9.301, 3.125, 2.505], [0.082, 0.261, 5.094], [5.484, 1.028, 6.198], [5.605, 9.425, 1.578], [5.775, 0.472, 3.194], [5.348, 8.817, 5.471], [3.007, 3.827, 5.927], [8.398, 10.399, 8.557], [10.571, 1.3, 8.174], [2.203, 1.64, 6.844], [9.451, 1.29, 10.482], [6.494, 1.286, 8.795], [7.36, 2.765, 4.705], [4.933, 6.97, 7.726], [7.882, 3.247, 9.845], [10.587, 9.313, 7.333], [2.604, 0.385, 3.163], [7.616, 8.43, 4.0], [5.416, 6.911, 3.167], [6.753, 8.924, 9.802], [10.64, 9.745, 10.554], [2.397, 9.948, 6.006], [6.283, 6.097, 5.611], [0.178, 6.574, 7.215], [6.89, 1.164, 0.771], [3.068, 4.967, 3.413], [1.847, 10.78, 8.929], [6.734, 6.862, 0.711], [3.31, 2.522, 1.512], [7.233, 5.592, 8.924], [4.374, 0.218, 10.55], [5.016, 2.989, 10.255], [3.166, 6.733, 5.657], [2.386, 9.676, 0.592], [8.189, 9.526, 1.307], [2.791, 4.847, 8.182], [0.728, 4.6, 1.281], [10.021, 7.378, 1.781], [0.212, 9.743, 2.482], [4.207, 7.952, 10.506], [0.56, 3.755, 6.547], [8.109, 5.681, 3.121]], "Sn": [[0.875, 0.083, 7.08], [8.694, 9.34, 10.172], [1.625, 4.216, 4.532], [0.827, 8.464, 0.9], [3.787, 8.396, 6.718], [6.829, 0.871, 4.808], [0.557, 0.931, 10.092], [4.255, 5.35, 6.686], [9.269, 8.887, 2.966], [3.336, 9.553, 9.612], [1.408, 9.84, 4.148], [9.967, 5.296, 2.215], [8.556, 1.537, 8.668]], "Zn": [[6.861, 6.955, 7.585], [10.016, 1.541, 3.584], [4.159, 4.152, 2.062], [7.164, 4.169, 6.023], [1.716, 6.487, 8.521], [8.671, 2.6, 0.758], [3.197, 6.9, 3.583], [3.105, 3.278, 10.471], [9.142, 9.494, 5.915], [6.091, 3.924, 8.986], [6.382, 10.544, 7.576], [3.757, 0.646, 6.435], [10.075, 6.588, 5.365], [3.722, 9.871, 2.111], [7.512, 3.612, 3.089]]}}, "structure_relaxed_by_dft": {"cubic_cell_side_angstrom": 10.861, "positions_angstrom": {"Ge": [[1.91, 5.8, 0.784], [5.789, 8.268, 0.211], [6.645, 6.015, 2.19], [6.923, 10.7, 2.011], [9.81, 4.181, 7.18], [5.636, 1.356, 10.342], [8.607, 4.943, 9.797], [9.952, 7.769, 7.887], [2.028, 3.282, 7.58], [1.985, 1.763, 2.283], [6.234, 7.574, 4.644]], "O": [[2.482, 8.229, 8.268], [3.416, 5.058, 0.398], [1.035, 2.557, 3.601], [1.696, 2.722, 9.314], [6.066, 4.359, 2.056], [0.098, 5.397, 4.04], [8.413, 0.198, 3.27], [1.938, 7.093, 1.98], [8.585, 2.894, 7.2], [1.183, 6.86, 10.4], [10.086, 4.68, 8.86], [10.333, 8.432, 4.661], [8.774, 5.051, 0.637], [4.486, 9.964, 7.897], [9.387, 7.553, 9.529], [0.737, 1.457, 1.125], [5.599, 3.988, 7.166], [7.852, 10.81, 6.175], [8.94, 5.154, 6.04], [8.464, 7.8, 6.898], [3.0, 8.785, 3.624], [9.303, 3.115, 2.495], [0.081, 0.272, 5.087], [5.472, 1.052, 6.216], [5.616, 9.439, 1.582], [5.774, 0.477, 3.203], [5.356, 8.819, 5.488], [3.016, 3.834, 5.932], [8.402, 10.405, 8.549], [10.575, 1.301, 8.176], [2.204, 1.639, 6.847], [9.449, 1.253, 10.487], [6.509, 1.289, 8.812], [7.362, 2.77, 4.712], [4.937, 6.977, 7.736], [7.916, 3.249, 9.865], [10.593, 9.323, 7.327], [2.599, 0.382, 3.164], [7.622, 8.436, 3.998], [5.424, 6.918, 3.162], [6.758, 8.936, 9.797], [10.651, 9.743, 10.555], [2.39, 9.945, 6.013], [6.275, 6.084, 5.608], [0.182, 6.578, 7.212], [6.905, 1.166, 0.779], [3.073, 4.966, 3.407], [1.838, 10.777, 8.935], [6.75, 6.882, 0.707], [3.319, 2.522, 1.508], [7.25, 5.593, 8.926], [4.38, 0.212, 10.555], [5.017, 2.994, 10.264], [3.171, 6.735, 5.666], [2.387, 9.685, 0.596], [8.198, 9.529, 1.297], [2.795, 4.847, 8.194], [0.731, 4.599, 1.287], [10.03, 7.387, 1.794], [0.215, 9.758, 2.481], [4.209, 7.956, 10.509], [0.561, 3.761, 6.55], [8.125, 5.687, 3.139]], "Sn": [[0.869, 0.087, 7.076], [8.701, 9.353, 10.172], [1.634, 4.219, 4.534], [0.828, 8.47, 0.903], [3.786, 8.398, 6.73], [6.81, 0.886, 4.827], [0.55, 0.921, 10.098], [4.264, 5.353, 6.699], [9.278, 8.903, 2.961], [3.331, 9.558, 9.622], [1.41, 9.845, 4.151], [9.976, 5.298, 2.217], [8.564, 1.538, 8.668]], "Zn": [[6.869, 6.965, 7.605], [10.026, 1.545, 3.591], [4.175, 4.154, 2.051], [7.172, 4.178, 6.033], [1.713, 6.483, 8.534], [8.65, 2.554, 0.767], [3.202, 6.9, 3.584], [3.1, 3.278, 10.471], [9.128, 9.501, 5.914], [6.106, 3.925, 9.0], [6.388, 10.543, 7.593], [3.755, 0.624, 6.467], [10.079, 6.598, 5.352], [3.734, 9.883, 2.121], [7.518, 3.616, 3.095]]}}, "run_times": ["r²SCAN response to a field in our DFT code, 4 runs (99 to 102 atoms): 29 to 33 s each on one H100."]}